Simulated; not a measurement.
{"step": "CH3NH2* → CH3NH* + H*", "face": "Al₃Ti(110)", "about": "Part of a network of reactions for the thermal atomic layer deposition of Al3Ti on itself. The slab was cut from the crystal at rev-vdW-DF2's lattice (a = 3.833, c = 8.610 Å), and is 8.1 Å thick, with its lowest 57% of atoms held and Al outermost. In rev-vdW-DF2 it had the lowest surface energy of 23 endings of 9 low-index faces that aren't polar, each in its smallest cell, at chemical potentials midway between those of the film's equilibria with its two neighbouring solids. In rev-vdW-DF2's tests of this slab with Cl, CO and an adatom, a finer k-mesh than the energies' moved an energy of adsorption by up to 0.03 eV (1.9%), a wider cell (where the site was the same) by 0.007 eV (0.5%), and more held layers by 0.07 eV (4.5%), where the percentages are of those energies' mean size.", "method": "Plane-wave PAW DFT in our DFT code. rev-vdW-DF2 made the structures and vibrations, from starts that learned potentials proposed, and r²SCAN+rVV10, optB88-vdW and RPBE are single points on those structures. optB88-vdW is close kin to rev-vdW-DF2, so their agreement shows little, and RPBE has no dispersion, so it binds large fragments too weakly. A star marks what is adsorbed. Each fragment is alone in its cell on a clean face, where a film that grows is crowded and rough. Energies are electronic, with no zero-point energy unless they say so. The slab is Al66Ti18, with its lowest 48 atoms held, in a cell of 1.40 nm² by 25 Å, with a dipole correction. Its k-mesh is 2×2 shifted for structures and 3×3 shifted for energies, which are extrapolated from a Gaussian smearing of 0.2 eV. Each energy had a search for lower electronic states. rev-vdW-DF2's also tested for a magnet, and the other methods have spin only where it found one. Wavenumbers are with the slab held still, so by the reduced mass the stretch of a bond to one of its atoms is too low, by up to about half where that atom is much the lighter. Reactants and products are each at their lowest found, and apart, from runs that aren't among those timed here. Free molecules and solids were relaxed in rev-vdW-DF2 too, in cells and meshes of their own, and each method has one cutoff for them and the slab. Atoms count as bonded within 1.22 times the sum of their covalent radii plus 0.1 Å, and hollows of different stacking aren't told apart.", "search": "The learned potential PET-MAD began 18 scans and 40 guesses with the bonds half made, and refined the lowest, which it also tried at 24 other places. Another learned potential climbed from 32 copies of the lowest tops. DFT tried 4 of the lowest paths, and a lower one may exist. Moves between sites and conformers are taken to be faster than the step. One calculator jumped between all these structures, which is the likely cause of any warning on its trajectory's energy.", "known_errors": ["Against 15 barriers of small molecules on Ru, Rh, Ir and NiAl, derived from measurements (three are those of functionals that match molecular beams, one of them RPBE), the mean absolute error was 0.41 eV (46% of the mean size) in rev-vdW-DF2, 0.50 (55%) in r²SCAN+rVV10, 0.35 (39%) in optB88-vdW and 0.16 (18%) in RPBE. On average rev-vdW-DF2 put the 7 from the gas 0.56 eV (77%) too low, the 5 splittings on the surface 0.29 eV (31%) too low and the 3 recombinations 0.28 eV (22%) too high. In rev-vdW-DF2, 29 differences between them of over 0.2 eV (0.87 on average) were 58% off, and 86% had the right sign. So rev-vdW-DF2 missed our pass mark (0.2 eV and 25%, with differences under 50% off and 85% right in sign). RPBE met it. Trends between faces are barely tested. No measured case had a halogen, a precursor or a large ligand, or was on Mo or a silicide.", "A random 162 steps were searched again on PET-MAD alone, about three times as hard and from another seed. In rev-vdW-DF2 its top was over 0.1 eV lower (about 14% of a typical barrier) in 24, and that much higher in 11. Only 10 of the lower ones were converged saddles that lead to the products, and those were at most 0.5 eV lower.", "As a test of the program alone, VASP made r²SCAN+rVV10 single points on the same structures for 1099 steps of smaller fragments without spin. Its barriers differed from our DFT code's by a mean 0.004 eV (0.6% of their mean size), and by at most 0.03."], "outcome": "The top is a saddle that was converged on DFT's forces, with a negative curvature along its mode. DFT relaxations from its two sides gave the structures before and after it. Those could stop at 0.05 eV/Å, so either may be a shelf and no true minimum.", "top_above_the_reactants_eV": {"rev-vdW-DF2": 1.17, "r²SCAN+rVV10": 1.31, "optB88-vdW": 1.19, "RPBE": 1.35, "range": "0.18 eV, 14% of their mean size (0.14 eV without RPBE)"}, "top_above_the_free_molecule_eV": {"rev-vdW-DF2": 0.13, "r²SCAN+rVV10": 0.17, "optB88-vdW": 0.13, "RPBE": 0.77, "range": "0.64 eV, 213% of their mean size (0.04 eV without RPBE)", "signs": "agree"}, "reaction_energy_eV": {"rev-vdW-DF2": -0.3, "r²SCAN+rVV10": -0.3, "optB88-vdW": -0.34, "RPBE": -0.07, "range": "0.27 eV, 107% of their mean size (0.04 eV without RPBE)", "signs": "agree"}, "rates": {"about": "By transition-state theory, at kT/h over the highest in free energy of the top and the two sides, with no tunnelling, diffusion or count of equivalent paths. Where two fragments meet, a constant is per site, and is to be multiplied by both coverages. The adsorbate's atoms vibrate harmonically on a rigid slab, with imaginary modes and those under 50 cm⁻¹ raised to that, which understates the entropy of what is loosely bound.", "°C": [200, 300, 400], "forward": {"rev-vdW-DF2_zero_point_change_to_the_top_eV": -0.27, "rev-vdW-DF2_prefactor_over_the_top_at_300_°C_per_s": "7.9e+12", "log10_rate_constant_per_s": {"rev-vdW-DF2": [3.2, 5.0, 6.2], "r²SCAN+rVV10": [1.7, 3.7, 5.2], "optB88-vdW": [3.0, 4.8, 6.1], "RPBE": [1.3, 3.4, 4.9], "range": [1.9, 1.6, 1.3], "range_without_RPBE": [1.5, 1.3, 1.0]}}, "backward": {"rev-vdW-DF2_zero_point_change_to_the_top_eV": -0.11, "rev-vdW-DF2_prefactor_over_the_top_at_300_°C_per_s": "6.0e+13", "log10_rate_constant_per_s": {"rev-vdW-DF2": [-0.9, 1.8, 3.6], "r²SCAN+rVV10": [-2.3, 0.6, 2.6], "optB88-vdW": [-1.5, 1.3, 3.2], "RPBE": [-0.3, 2.2, 4.0], "range": [2.0, 1.6, 1.4], "range_without_RPBE": [1.4, 1.2, 1.0]}}, "from_the_gas": {"about": "Of an ideal gas that is trapped at every collision, and then either leaves or takes this step, on 15 sites a nm².", "collisions_per_site_and_s_at_10_Pa": [14000.0, 13000.0, 12000.0], "log10_chance_per_collision": {"rev-vdW-DF2": [-3.1, -3.0, -2.9], "r²SCAN+rVV10": [-3.5, -3.4, -3.2], "optB88-vdW": [-3.1, -3.0, -2.9], "RPBE": [-9.9, -8.7, -7.7], "range": [6.8, 5.7, 4.8], "range_without_RPBE": [0.4, 0.4, 0.3]}}}, "in_rev-vdW-DF2": {"apart": {"CH3NH2*": "N to 1 Al", "CH3NH*": "N to 2 Al", "H*": "H to 2 Al and 1 Ti"}, "along_the_path": {"before": {"eV_against_the_top_on_the_structures_mesh": -1.14, "parting_N5–H6_Å": 1.03, "bonded": "N to 1 Al"}, "top": {"eV_against_the_top_on_the_structures_mesh": 0.0, "parting_N5–H6_Å": 1.57, "bonded": "N to 1 Al"}, "after": {"eV_against_the_top_on_the_structures_mesh": -1.64, "parting_N5–H6_Å": 2.62, "bonded": "N to 2 Al; H to 1 Al and 1 Ti"}}, "at_the_top": {"bonds_to_the_slab_Å": {"N5–Al(s)": [1.92]}, "own_bonds_Å": {"C1–H2": 1.1, "C1–H3": 1.11, "C1–H4": 1.1, "C1–N5": 1.46, "N5–H7": 1.02}, "bader_charge_e": -0.93, "bader_charges_e": {"C1": 0.32, "H2": -0.01, "H3": -0.0, "H4": 0.01, "N5": -1.28, "H6": -0.32, "H7": 0.34}, "work_function_eV": {"clean": 4.3, "with_it": 3.99}, "largest_move_of_a_slab_atom_Å": 0.22, "wavenumbers_cm-1": "1197i 64 79 104 219 233 400 475 759 939 1026 1028 1082 1300 1394 1420 1440 2882 2944 2980 3381", "structure_Å": "C1 0.00 0.00 2.70; H2 0.96 -0.47 2.44; H3 0.17 1.09 2.76; H4 -0.30 -0.35 3.70; N5 -1.00 -0.33 1.69; H6 -1.00 0.75 0.54; H7 -1.95 -0.14 2.03; Al(s) -0.93 -1.54 0.20"}}, "notes": ["No barrier was sought between the gas and its adsorbed state."], "run_times": ["a search for a fragment's poses with the learned potential PET-MAD (91 atoms): 120 s on 16 vCPUs (AMD EPYC).", "a search for a step's saddles with the learned potential PET-MAD (91 atoms): 1,167 s on 16 vCPUs (AMD EPYC).", "rev-vdW-DF2 search for a saddle and its ends in our DFT code, with the learned potential PET-MAD choosing the steps, 2 runs (91 atoms): 997 to 1,078 s each on 16 vCPUs (AMD EPYC, Intel Xeon).", "rev-vdW-DF2 relaxation of a slab in our DFT code (84 atoms): 22 s on 16 vCPUs (AMD EPYC).", "rev-vdW-DF2 single point on a slab in our DFT code, with a search for lower electronic states, 3 runs (84 to 91 atoms): 16 to 349 s each on 16 vCPUs (AMD EPYC, Intel Xeon).", "r²SCAN+rVV10 single point on a slab in our DFT code, with a search for lower electronic states, 2 runs (84 to 91 atoms): 87 to 364 s each on 16 vCPUs (AMD EPYC, Intel Xeon).", "optB88-vdW single point on a slab in our DFT code, with a search for lower electronic states, 2 runs (84 to 91 atoms): 23 to 42 s each on 16 vCPUs (AMD EPYC).", "RPBE single point on a slab in our DFT code, with a search for lower electronic states, 2 runs (84 to 91 atoms): 21 to 34 s each on 16 vCPUs (AMD EPYC).", "searches for saddles and their ends with a learned potential, and not DFT (91 atoms): 23 s on one shared H100.", "rev-vdW-DF2 force constants of an adsorbate by finite differences in our DFT code, 2 runs (91 atoms): 234 to 443 s each on 16 vCPUs (AMD EPYC, Intel Xeon)."]}